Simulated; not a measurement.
{"material": "Ni₂Ga₃ on AlP(001)", "family": "metallic compounds on III–V and II–VI semiconductors", "design": {"semiconductor": "AlP", "face": "(001)", "contact": "Ni2Ga3"}, "name": "Ni₂Ga₃ on AlP(001)", "semiconductor": "AlP", "semiconductor_face": "(001)", "contact": "Ni2Ga3", "contact_structure": "relaxed from COD 7221118", "contact_space_group": "P-3m1", "spin": "none, so any magnetic order is left out", "terminating_element": null, "segregated_element": null, "method": "Periodic cells of alternating semiconductor and contact, each with two interfaces and its own orientation of the contact, which takes the strain. The learned potential PET-MAD chose each cell's endings and arrangement. Our DFT code then relaxed all but the semiconductor's middle in r²SCAN (PAW, 480 eV). A barrier joins r²SCAN's Fermi level to the bulk's HSE06 band edges through the electrostatic potential in that middle, with spin–orbit coupling in the valence edge. It and the interface energy are means of the cell's two interfaces. The interface energy is against the bulk semiconductor and the strained contact, whose strain energy is the learned potential's, at the chemical potentials given, which are in the middle of any range that is left free, and against the pure element for any added atoms. That with no reservoir has each cell at the potentials that favour it least, of those that the two crystals allow. A relaxation has settled once its forces are under 0.12 eV/Å and the next step promises under 0.03 eV, or once they are under 0.35 eV/Å and two steps have gained under 0.03 eV.", "check_against_measurements": {"summary": "This method failed its comparison with measurements on such contacts. Against 47 published barriers of cleanly laid contacts on III–V crystals, nearly all pure metals and two on an antimony-covered face, it was 0.30 eV off (root mean square), and 0.19 eV too low on average. The difference between two contacts on one crystal was 0.22 eV off, which is worse than the 0.17 eV of predicting none, though the difference between two semiconductors under one metal did beat that. These compounds, the ordered alloys and interface energies are unchecked. So these values are this method's, and aren't known to be a real contact's.", "properties": {}}, "notes": ["every interface is clean and at 0 K; the search lets the outer 3 to 4 Å of each crystal mix, which for a reactive metal can take up most or all of the contact, as that may be only 11 Å thick", "the search is short and can miss the lowest arrangement, and the barriers have no image lowering or band bending", "the k-mesh is shifted to leave out the zone's centre, so states at a band's very edge aren't sampled; a negative barrier means that the Fermi level lies in the band, and its size is rough", "VASP supplied the band edges' small steps from the k-mesh to the true extrema, and the spin–orbit shift"], "caution": "Some of these results are doubtful; see the notes after them.", "electron_barrier_eV": 0.85, "hole_barrier_eV": 1.4, "hse06_band_gap_eV": 2.26, "interface_energy_J_per_m2": 1.25, "interface_energy_with_no_reservoir_J_per_m2": 1.84, "values_are": "means over the cells", "cells_without_a_result": 0, "barrier_standard_error_eV": 0.07, "barrier_standard_error_is": "from the 0.14 eV by which such a contact's cells usually scatter", "chemical_potentials_against_the_elements_eV": {"Al": -0.75, "P": -0.75, "Ni": -0.53, "Ga": -0.35}, "cells": [{"contact_face": "(10-11)", "contact_strains_percent": [-2.8, -3.8], "area_angstrom2": 89.8, "formula": "Al48Ga48Ni41P54", "electron_barrier_eV": 0.79, "hole_barrier_eV": 1.46, "interface_energy_J_per_m2": 1.03, "rough_electron_barriers_at_the_semiconductors_upper_and_lower_faces_from_the_field_in_its_middle_eV": [0.73, 0.86], "k_mesh": [4, 2, 1], "largest_force_eV_per_angstrom": 0.029, "relaxation_settled": true, "thickest_mixed_layer_angstrom": 0.0, "contact_atoms": 89, "contact_atoms_over_3.6_angstrom_from_the_semiconductors": 57, "structure_from_the_learned_potential": {"lattice_angstrom": [[7.738, 0.0, 0.0], [0.0, 11.608, 0.0], [3.87, 0.177, 35.901]], "species": ["Ni", "Ni", "Ni", "Ni", "Ni", "Ni", "Ni", "Ni", "Ga", "Ga", "Ga", "Ga", "Ga", "Ga", "Ga", "Ga", "Ga", "Ga", "Ga", "Ga", "Ni", "Ni", "Ni", "Ni", "Ni", "Ni", "Ni", "Ni", "Ni", "P", "P", "P", "P", "P", "P", "Al", "Al", "Al", "Al", "Al", "Al", "P", "P", "P", "P", "P", "P", "Al", "Al", "Al", "Al", "Al", "Al", "P", "P", "P", "P", "P", "P", "Al", "Al", "Al", "Al", "Al", "Al", "P", "P", "P", "P", "P", "P", "Al", "Al", "Al", "Al", "Al", "Al", "P", "P", "P", "P", "P", "P", "Al", "Al", "Al", "Al", "Al", "Al", "P", "P", "P", "P", "P", "P", "Al", "Al", "Al", "Al", "Al", "Al", "P", "P", "P", "P", "P", "P", "Al", "Al", "Al", "Al", "Al", "Al", "P", "P", "P", "P", "P", "P", "Al", "Al", "Al", "Al", "Al", "Al", "P", "P", "P", "P", "P", "P", "Ni", "Ni", "Ni", "Ni", "Ni", "Ni", "Ni", "Ni", "Ga", "Ga", "Ga", "Ga", "Ga", "Ga", "Ga", "Ga", "Ga", "Ga", "Ga", "Ga", "Ni", "Ni", "Ni", "Ni", "Ni", "Ni", "Ni", "Ni", "Ga", "Ga", "Ga", "Ga", "Ga", "Ga", "Ga", "Ga", "Ga", "Ga", "Ga", "Ga", "Ni", "Ni", "Ni", "Ni", "Ni", "Ni", "Ni", "Ni", "Ga", "Ga", "Ga", "Ga", "Ga", "Ga", "Ga", "Ga", "Ga", "Ga", "Ga", "Ga"], "cartesian_positions_angstrom": [[1.942, 9.73, -14.428], [5.797, 9.728, -14.429], [-0.001, 3.928, -14.42], [3.87, 3.94, -14.395], [3.868, 11.489, -14.304], [1.914, 5.697, -14.303], [5.823, 5.696, -14.305], [0.0, 11.497, -14.29], [3.867, 1.957, -13.07], [-0.003, 1.989, -13.01], [3.869, 5.901, -12.981], [5.801, 7.807, -12.952], [1.936, 7.808, -12.949], [-0.0, 5.855, -12.924], [-0.002, 9.553, -12.893], [1.938, 11.595, -12.863], [5.797, 11.594, -12.863], [3.868, 9.561, -12.863], [1.864, 3.79, -12.808], [5.87, 3.792, -12.807], [-0.002, 0.027, -11.521], [3.868, 0.078, -11.498], [3.868, 3.844, -11.449], [0.002, 7.745, -11.396], [1.938, 5.862, -11.421], [5.8, 5.864, -11.422], [3.873, 7.709, -11.388], [5.817, 1.904, -11.331], [1.922, 1.904, -11.331], [3.872, 9.735, -10.353], [0.002, 9.732, -10.348], [-0.002, 5.862, -10.288], [3.868, 5.765, -10.257], [0.0, 1.803, -10.252], [3.869, 1.925, -10.229], [5.804, 9.676, -9.009], [1.94, 9.676, -9.009], [5.819, 5.809, -8.852], [1.918, 5.809, -8.853], [1.926, 1.925, -8.808], [5.816, 1.925, -8.808], [5.804, 7.77, -7.553], [1.934, 7.77, -7.554], [1.935, 11.568, -7.531], [5.805, 11.568, -7.531], [5.81, 3.876, -7.504], [1.93, 3.876, -7.505], [3.87, -0.008, -6.161], [3.87, 3.871, -6.138], [3.869, 7.745, -6.172], [0.001, -0.008, -6.161], [0.001, 3.871, -6.133], [0.0, 7.747, -6.172], [3.869, 1.935, -4.788], [3.869, 5.804, -4.788], [3.869, 9.673, -4.788], [0.0, 1.935, -4.788], [0.0, 5.804, -4.788], [0.0, 9.673, -4.788], [5.804, 9.673, -3.42], [5.804, 1.935, -3.42], [5.804, 5.804, -3.42], [1.935, 9.673, -3.42], [1.935, 1.935, -3.42], [1.935, 5.804, -3.42], [5.804, 11.608, -2.052], [5.804, 3.869, -2.052], [5.804, 7.738, -2.052], [1.935, 11.608, -2.052], [1.935, 3.869, -2.052], [1.935, 7.738, -2.052], [0.0, 7.738, -0.684], [0.0, 0.0, -0.684], [0.0, 3.869, -0.684], [3.869, 7.738, -0.684], [3.869, 0.0, -0.684], [3.869, 3.869, -0.684], [0.0, 9.673, 0.684], [0.0, 1.935, 0.684], [0.0, 5.804, 0.684], [3.869, 9.673, 0.684], [3.869, 1.935, 0.684], [3.869, 5.804, 0.684], [1.935, 5.804, 2.052], [1.935, 9.673, 2.052], [1.935, 1.935, 2.052], [5.804, 5.804, 2.052], [5.804, 9.673, 2.052], [5.804, 1.935, 2.052], [1.935, 7.738, 3.42], [1.935, 11.608, 3.42], [1.935, 3.869, 3.42], [5.804, 7.738, 3.42], [5.804, 11.608, 3.42], [5.804, 3.869, 3.42], [3.869, 3.869, 4.788], [3.869, 7.738, 4.788], [3.869, 0.0, 4.788], [7.738, 3.869, 4.788], [7.738, 7.738, 4.788], [7.738, 0.0, 4.788], [3.88, 5.799, 6.165], [3.881, 9.678, 6.169], [3.871, 1.934, 6.154], [7.728, 5.799, 6.165], [7.726, 9.678, 6.169], [7.736, 1.934, 6.154], [1.935, 5.812, 7.507], [1.934, 1.929, 7.509], [1.934, 9.662, 7.51], [5.804, 1.933, 7.519], [5.804, 5.783, 7.554], [5.803, 9.702, 7.564], [1.935, 3.872, 8.864], [1.932, 11.598, 8.867], [5.804, 7.737, 8.898], [1.935, 7.733, 8.886], [5.804, 3.816, 8.947], [5.801, 0.064, 8.964], [0.005, 7.735, 10.251], [3.866, 7.735, 10.25], [0.039, 3.869, 10.265], [3.832, 3.868, 10.266], [3.823, 0.005, 10.281], [0.04, 11.612, 10.281], [3.867, 9.641, 11.636], [0.006, 9.641, 11.636], [3.862, 5.844, 11.659], [0.01, 5.844, 11.66], [0.748, 1.916, 11.74], [3.12, 1.916, 11.743], [0.066, 3.834, 12.694], [3.804, 3.834, 12.694], [5.806, 9.793, 12.727], [1.936, 9.726, 12.741], [3.804, 0.023, 12.772], [0.068, 0.023, 12.772], [5.805, 5.645, 12.804], [1.935, 5.728, 12.838], [5.804, 7.799, 14.034], [1.935, 7.822, 14.096], [5.804, 0.115, 14.106], [3.843, 2.066, 14.245], [0.029, 2.065, 14.245], [7.734, 5.758, 14.266], [3.876, 5.759, 14.264], [5.802, 3.76, 14.254], [1.936, 11.56, 14.285], [7.71, 9.616, 14.33], [3.897, 9.616, 14.33], [1.934, 3.835, 14.382], [3.896, 0.119, 15.618], [7.715, 0.117, 15.619], [5.804, 5.93, 15.614], [1.937, 5.944, 15.637], [7.734, 7.689, 15.745], [3.877, 7.689, 15.744], [5.805, 1.884, 15.774], [1.938, 1.888, 15.8], [1.937, 4.036, 17.093], [5.802, 4.014, 17.039], [3.875, 9.826, 17.063], [-0.004, 9.824, 17.065], [5.806, 7.814, 17.137], [1.936, 7.822, 17.138], [-0.003, 1.986, 17.179], [3.875, 1.986, 17.186], [3.878, 5.79, 17.259], [7.729, 5.791, 17.258], [5.804, 11.581, 17.246], [1.934, 11.581, 17.255], [3.872, 7.922, 18.544], [0.0, 7.916, 18.548], [5.808, 2.118, 18.557], [1.933, 2.112, 18.552], [3.874, 3.879, 18.696], [-0.003, 3.881, 18.681], [5.804, 9.68, 18.68], [1.937, 9.682, 18.677], [3.869, 6.009, 19.962], [-0.0, 6.008, 19.979], [5.802, 0.204, 19.979], [1.936, 0.206, 19.986], [0.001, 9.799, 20.056], [3.87, 9.805, 20.063], [1.928, 3.982, 20.085], [5.812, 3.987, 20.086], [5.799, 7.78, 20.176], [1.937, 7.78, 20.172], [7.737, 1.969, 20.157], [3.868, 1.958, 20.156]]}, "structure_relaxed_in_r2scan": {"lattice_angstrom": [[7.738, 0.0, 0.0], [0.0, 11.608, 0.0], [3.871, 0.148, 35.897]], "species": ["Ni", "Ni", "Ni", "Ni", "Ni", "Ni", "Ni", "Ni", "Ga", "Ga", "Ga", "Ga", "Ga", "Ga", "Ga", "Ga", "Ga", "Ga", "Ga", "Ga", "Ni", "Ni", "Ni", "Ni", "Ni", "Ni", "Ni", "Ni", "Ni", "P", "P", "P", "P", "P", "P", "Al", "Al", "Al", "Al", "Al", "Al", "P", "P", "P", "P", "P", "P", "Al", "Al", "Al", "Al", "Al", "Al", "P", "P", "P", "P", "P", "P", "Al", "Al", "Al", "Al", "Al", "Al", "P", "P", "P", "P", "P", "P", "Al", "Al", "Al", "Al", "Al", "Al", "P", "P", "P", "P", "P", "P", "Al", "Al", "Al", "Al", "Al", "Al", "P", "P", "P", "P", "P", "P", "Al", "Al", "Al", "Al", "Al", "Al", "P", "P", "P", "P", "P", "P", "Al", "Al", "Al", "Al", "Al", "Al", "P", "P", "P", "P", "P", "P", "Al", "Al", "Al", "Al", "Al", "Al", "P", "P", "P", "P", "P", "P", "Ni", "Ni", "Ni", "Ni", "Ni", "Ni", "Ni", "Ni", "Ga", "Ga", "Ga", "Ga", "Ga", "Ga", "Ga", "Ga", "Ga", "Ga", "Ga", "Ga", "Ni", "Ni", "Ni", "Ni", "Ni", "Ni", "Ni", "Ni", "Ga", "Ga", "Ga", "Ga", "Ga", "Ga", "Ga", "Ga", "Ga", "Ga", "Ga", "Ga", "Ni", "Ni", "Ni", "Ni", "Ni", "Ni", "Ni", "Ni", "Ga", "Ga", "Ga", "Ga", "Ga", "Ga", "Ga", "Ga", "Ga", "Ga", "Ga", "Ga"], "cartesian_positions_angstrom": [[1.94, 9.734, -14.428], [5.798, 9.732, -14.431], [-0.001, 3.929, -14.41], [3.87, 3.943, -14.394], [3.869, 11.49, -14.318], [1.915, 5.695, -14.316], [5.823, 5.695, -14.318], [0.0, 11.489, -14.302], [3.868, 1.947, -13.087], [0.001, 1.976, -13.025], [3.869, 5.902, -12.982], [5.803, 7.8, -12.952], [1.936, 7.801, -12.95], [0.0, 5.851, -12.918], [0.0, 9.546, -12.91], [1.94, 11.595, -12.858], [5.798, 11.594, -12.859], [3.869, 9.559, -12.878], [1.863, 3.799, -12.791], [5.876, 3.8, -12.788], [-0.0, 0.016, -11.521], [3.87, 0.068, -11.495], [3.87, 3.826, -11.446], [0.001, 7.75, -11.402], [1.934, 5.859, -11.413], [5.804, 5.861, -11.415], [3.871, 7.709, -11.395], [5.818, 1.892, -11.324], [1.921, 1.894, -11.324], [3.871, 9.723, -10.352], [0.001, 9.726, -10.348], [-0.001, 5.861, -10.279], [3.87, 5.76, -10.257], [-0.0, 1.805, -10.266], [3.869, 1.922, -10.246], [5.804, 9.676, -9.01], [1.937, 9.674, -9.011], [5.819, 5.817, -8.86], [1.92, 5.817, -8.861], [1.923, 1.926, -8.813], [5.816, 1.927, -8.813], [5.804, 7.773, -7.555], [1.935, 7.772, -7.555], [1.936, 11.566, -7.535], [5.803, 11.568, -7.535], [5.809, 3.88, -7.511], [1.93, 3.88, -7.512], [3.87, -0.007, -6.165], [3.869, 3.871, -6.146], [3.87, 7.744, -6.178], [0.0, -0.008, -6.166], [0.0, 3.871, -6.141], [0.0, 7.746, -6.178], [3.869, 1.935, -4.788], [3.869, 5.804, -4.788], [3.869, 9.673, -4.788], [0.0, 1.935, -4.788], [0.0, 5.804, -4.788], [0.0, 9.673, -4.788], [5.804, 9.673, -3.42], [5.804, 1.935, -3.42], [5.804, 5.804, -3.42], [1.935, 9.673, -3.42], [1.935, 1.935, -3.42], [1.935, 5.804, -3.42], [5.804, 11.608, -2.052], [5.804, 3.869, -2.052], [5.804, 7.738, -2.052], [1.935, 11.608, -2.052], [1.935, 3.869, -2.052], [1.935, 7.738, -2.052], [0.0, 7.738, -0.684], [0.0, 0.0, -0.684], [0.0, 3.869, -0.684], [3.869, 7.738, -0.684], [3.869, 0.0, -0.684], [3.869, 3.869, -0.684], [0.0, 9.673, 0.684], [0.0, 1.935, 0.684], [0.0, 5.804, 0.684], [3.869, 9.673, 0.684], [3.869, 1.935, 0.684], [3.869, 5.804, 0.684], [1.935, 5.804, 2.052], [1.935, 9.673, 2.052], [1.935, 1.935, 2.052], [5.804, 5.804, 2.052], [5.804, 9.673, 2.052], [5.804, 1.935, 2.052], [1.935, 7.738, 3.42], [1.935, 11.608, 3.42], [1.935, 3.869, 3.42], [5.804, 7.738, 3.42], [5.804, 11.608, 3.42], [5.804, 3.869, 3.42], [3.869, 3.869, 4.788], [3.869, 7.738, 4.788], [3.869, 0.0, 4.788], [7.738, 3.869, 4.788], [7.738, 7.738, 4.788], [7.738, 0.0, 4.788], [3.882, 5.798, 6.163], [3.883, 9.679, 6.164], [3.872, 1.935, 6.158], [7.727, 5.798, 6.163], [7.726, 9.679, 6.164], [7.736, 1.935, 6.158], [1.935, 5.813, 7.51], [1.935, 1.932, 7.524], [1.935, 9.667, 7.511], [5.804, 1.936, 7.531], [5.804, 5.784, 7.56], [5.804, 9.706, 7.566], [1.936, 3.883, 8.876], [1.935, 11.595, 8.874], [5.805, 7.741, 8.894], [1.936, 7.738, 8.881], [5.805, 3.825, 8.961], [5.804, 0.059, 8.969], [0.006, 7.73, 10.241], [3.866, 7.731, 10.24], [0.041, 3.858, 10.28], [3.831, 3.859, 10.279], [3.828, 0.014, 10.29], [0.043, 11.621, 10.29], [3.865, 9.634, 11.64], [0.007, 9.634, 11.639], [3.864, 5.862, 11.68], [0.008, 5.861, 11.68], [0.739, 1.919, 11.731], [3.131, 1.92, 11.733], [0.088, 3.846, 12.694], [3.783, 3.847, 12.693], [5.805, 9.795, 12.693], [1.936, 9.741, 12.711], [3.799, 0.027, 12.766], [0.072, 0.026, 12.767], [5.805, 5.675, 12.798], [1.936, 5.733, 12.834], [5.807, 7.815, 14.049], [1.935, 7.837, 14.116], [5.805, 0.108, 14.094], [3.851, 2.065, 14.236], [0.02, 2.064, 14.237], [7.734, 5.769, 14.262], [3.876, 5.772, 14.261], [5.806, 3.784, 14.243], [1.936, 11.552, 14.286], [7.714, 9.63, 14.31], [3.896, 9.631, 14.31], [1.935, 3.852, 14.392], [3.897, 0.129, 15.63], [7.713, 0.126, 15.629], [5.805, 5.935, 15.635], [1.936, 5.945, 15.664], [7.737, 7.701, 15.735], [3.873, 7.703, 15.732], [5.804, 1.898, 15.757], [1.937, 1.894, 15.784], [1.938, 4.032, 17.104], [5.803, 4.014, 17.051], [3.877, 9.834, 17.07], [-0.005, 9.832, 17.073], [5.805, 7.813, 17.132], [1.936, 7.822, 17.138], [-0.002, 1.985, 17.167], [3.874, 1.982, 17.174], [3.881, 5.788, 17.252], [7.73, 5.788, 17.253], [5.805, 11.583, 17.24], [1.935, 11.584, 17.251], [3.871, 7.909, 18.532], [0.0, 7.904, 18.536], [5.806, 2.104, 18.548], [1.934, 2.101, 18.547], [3.875, 3.871, 18.706], [-0.004, 3.872, 18.692], [5.803, 9.664, 18.679], [1.938, 9.671, 18.677], [3.872, 5.996, 19.966], [0.0, 5.996, 19.978], [5.804, 0.182, 19.975], [1.937, 0.186, 19.985], [0.001, 9.783, 20.058], [3.871, 9.785, 20.064], [1.929, 3.949, 20.096], [5.811, 3.952, 20.097], [5.804, 7.758, 20.153], [1.938, 7.757, 20.146], [7.738, 1.943, 20.141], [3.872, 1.934, 20.149]]}}, {"contact_face": "(01-11)", "contact_strains_percent": [2.5, 1.4], "area_angstrom2": 74.9, "formula": "Al40Ga39Ni25P44", "electron_barrier_eV": 0.84, "hole_barrier_eV": 1.42, "interface_energy_J_per_m2": 1.31, "rough_electron_barriers_at_the_semiconductors_upper_and_lower_faces_from_the_field_in_its_middle_eV": [0.92, 0.76], "k_mesh": [4, 4, 1], "largest_force_eV_per_angstrom": 0.067, "relaxation_settled": true, "thickest_mixed_layer_angstrom": 0.0, "contact_atoms": 64, "contact_atoms_over_3.6_angstrom_from_the_semiconductors": 38, "structure_from_the_learned_potential": {"lattice_angstrom": [[3.869, 7.738, 0.0], [-7.738, 3.869, 0.0], [-0.612, -2.082, 34.943]], "species": ["Ni", "Ni", "Ni", "Ga", "Ga", "Ga", "Ga", "Ga", "Ga", "Ni", "Ni", "Ni", "Ga", "Ga", "Ga", "Ni", "Ga", "Ni", "Ni", "Ga", "Ga", "P", "P", "P", "P", "Al", "Al", "Al", "Al", "Al", "P", "P", "P", "P", "P", "Al", "Al", "Al", "Al", "Al", "P", "P", "P", "P", "P", "Al", "Al", "Al", "Al", "Al", "P", "P", "P", "P", "P", "Al", "Al", "Al", "Al", "Al", "P", "P", "P", "P", "P", "Al", "Al", "Al", "Al", "Al", "P", "P", "P", "P", "P", "Al", "Al", "Al", "Al", "Al", "P", "P", "P", "P", "P", "Al", "Al", "Al", "Al", "Al", "P", "P", "P", "P", "P", "Al", "Al", "Al", "Al", "Al", "P", "P", "P", "P", "P", "Ni", "Ga", "Ga", "Ga", "Ga", "Ga", "Ga", "Ni", "Ni", "Ni", "Ga", "Ga", "Ga", "Ni", "Ni", "Ni", "Ga", "Ga", "Ga", "Ga", "Ga", "Ga", "Ni", "Ni", "Ni", "Ga", "Ga", "Ga", "Ni", "Ni", "Ni", "Ga", "Ga", "Ga", "Ga", "Ga", "Ga", "Ni", "Ni", "Ni", "Ga", "Ga", "Ga"], "cartesian_positions_angstrom": [[-6.133, 5.661, -14.276], [-2.251, 6.954, -14.264], [1.581, 8.239, -14.224], [-0.808, 2.614, -14.034], [-4.671, 7.807, -14.011], [-0.826, 9.08, -13.955], [-1.693, 5.043, -12.918], [-5.601, 3.77, -12.873], [2.365, 6.368, -12.851], [-4.09, 6.017, -12.508], [-0.256, 0.774, -12.417], [-0.254, 7.217, -12.358], [-2.62, 1.498, -12.096], [-2.578, 7.96, -12.089], [-6.401, 6.551, -12.09], [-1.017, 3.18, -11.581], [0.572, 5.022, -11.583], [-1.158, 9.777, -11.378], [-4.827, 8.322, -11.331], [-3.427, 3.957, -11.265], [-3.534, 10.431, -10.911], [-0.025, 1.528, -10.294], [-3.986, 6.222, -10.28], [0.135, 8.714, -9.995], [-0.113, 6.544, -9.966], [2.084, 5.712, -9.126], [-1.9, 9.716, -8.969], [-5.844, 5.783, -8.904], [-2.096, 5.955, -8.848], [-1.84, 1.789, -8.814], [-1.951, 3.878, -7.631], [1.858, 3.881, -7.584], [-5.738, 3.866, -7.538], [2.044, 7.585, -7.488], [-2.028, 7.844, -7.465], [0.021, 7.73, -6.178], [-3.832, 3.865, -6.152], [-3.959, 7.755, -6.143], [0.064, -0.019, -6.134], [-0.036, 3.885, -6.173], [0.0, 9.673, -4.788], [-3.869, 5.804, -4.788], [-3.869, 9.673, -4.788], [0.0, 1.935, -4.788], [0.0, 5.804, -4.788], [1.935, 5.804, -3.42], [-1.935, 1.935, -3.42], [-1.935, 5.804, -3.42], [-1.935, 9.673, -3.42], [-5.804, 5.804, -3.42], [1.935, 7.738, -2.052], [-1.935, 3.869, -2.052], [-1.935, 7.738, -2.052], [-5.804, 3.869, -2.052], [1.935, 3.869, -2.052], [-3.869, 7.738, -0.684], [0.0, 0.0, -0.684], [0.0, 3.869, -0.684], [0.0, 7.738, -0.684], [-3.869, 3.869, -0.684], [-3.869, 9.673, 0.684], [0.0, 1.935, 0.684], [0.0, 5.804, 0.684], [-3.869, 1.935, 0.684], [-3.869, 5.804, 0.684], [-1.935, 5.804, 2.052], [-1.935, 9.673, 2.052], [-5.804, 5.804, 2.052], [1.935, 5.804, 2.052], [-1.935, 1.935, 2.052], [-1.935, 7.738, 3.42], [-5.804, 3.869, 3.42], [1.935, 3.869, 3.42], [1.935, 7.738, 3.42], [-1.935, 3.869, 3.42], [0.0, 3.869, 4.788], [0.0, 7.738, 4.788], [-3.869, 3.869, 4.788], [-3.869, 7.738, 4.788], [0.0, 0.0, 4.788], [-0.027, 5.817, 6.157], [-3.869, 1.919, 6.128], [-3.847, 5.818, 6.178], [-3.87, 9.673, 6.182], [0.004, 1.922, 6.158], [-1.95, 1.873, 7.498], [-5.793, 5.805, 7.522], [1.894, 5.838, 7.52], [-1.899, 9.636, 7.527], [-1.922, 5.867, 7.587], [-1.966, 3.82, 8.807], [1.879, 3.899, 8.858], [-5.742, 3.837, 8.859], [1.916, 7.736, 8.966], [-1.841, 7.802, 9.034], [-0.085, 3.754, 10.174], [-3.927, 7.887, 10.199], [-3.788, 11.5, 10.208], [-3.819, 3.865, 10.237], [0.118, 7.741, 10.591], [-3.892, 5.91, 11.396], [0.044, 1.809, 11.527], [-0.333, 5.578, 11.637], [-4.014, 9.689, 11.75], [-3.87, 2.229, 11.985], [1.566, 6.086, 12.422], [2.175, 8.396, 12.693], [-2.105, 6.625, 12.714], [-5.703, 5.588, 12.766], [-2.145, 9.235, 13.406], [-2.203, 2.959, 13.819], [1.755, 4.188, 13.878], [-0.619, 4.961, 13.913], [-4.632, 3.455, 13.948], [-4.442, 10.059, 14.053], [0.805, 6.82, 14.564], [-6.861, 4.049, 14.654], [-3.066, 5.251, 14.694], [-1.609, 7.291, 14.969], [-5.402, 5.987, 15.069], [-1.503, 0.887, 15.073], [-0.081, 3.03, 15.406], [-0.16, 9.434, 15.457], [-3.894, 8.197, 15.467], [-0.88, 5.45, 16.477], [2.954, 6.716, 16.5], [-4.806, 4.133, 16.562], [-3.351, 6.268, 16.83], [0.521, 7.564, 16.825], [0.53, 1.148, 16.84], [-5.675, 6.86, 17.347], [-1.809, 8.107, 17.329], [-1.812, 1.691, 17.335], [-0.275, 3.539, 17.892], [-4.144, 8.686, 17.916], [-4.153, 2.218, 17.902], [-2.692, 4.37, 18.2], [1.158, 5.656, 18.216], [-2.737, 10.808, 18.209], [-3.486, 6.788, 19.284], [0.341, 8.065, 19.293], [0.365, 1.638, 19.282], [1.793, 3.778, 19.638], [-2.085, 8.919, 19.615], [-2.077, 2.48, 19.593], [-0.536, 4.304, 20.222], [-4.422, 9.489, 20.184], [-4.413, 3.012, 20.175]]}, "structure_relaxed_in_r2scan": {"lattice_angstrom": [[3.869, 7.738, 0.0], [-7.738, 3.869, 0.0], [-0.603, -2.098, 34.926]], "species": ["Ni", "Ni", "Ni", "Ga", "Ga", "Ga", "Ga", "Ga", "Ga", "Ni", "Ni", "Ni", "Ga", "Ga", "Ga", "Ni", "Ga", "Ni", "Ni", "Ga", "Ga", "P", "P", "P", "P", "Al", "Al", "Al", "Al", "Al", "P", "P", "P", "P", "P", "Al", "Al", "Al", "Al", "Al", "P", "P", "P", "P", "P", "Al", "Al", "Al", "Al", "Al", "P", "P", "P", "P", "P", "Al", "Al", "Al", "Al", "Al", "P", "P", "P", "P", "P", "Al", "Al", "Al", "Al", "Al", "P", "P", "P", "P", "P", "Al", "Al", "Al", "Al", "Al", "P", "P", "P", "P", "P", "Al", "Al", "Al", "Al", "Al", "P", "P", "P", "P", "P", "Al", "Al", "Al", "Al", "Al", "P", "P", "P", "P", "P", "Ni", "Ga", "Ga", "Ga", "Ga", "Ga", "Ga", "Ni", "Ni", "Ni", "Ga", "Ga", "Ga", "Ni", "Ni", "Ni", "Ga", "Ga", "Ga", "Ga", "Ga", "Ga", "Ni", "Ni", "Ni", "Ga", "Ga", "Ga", "Ni", "Ni", "Ni", "Ga", "Ga", "Ga", "Ga", "Ga", "Ga", "Ni", "Ni", "Ni", "Ga", "Ga", "Ga"], "cartesian_positions_angstrom": [[-6.149, 5.661, -14.263], [-2.258, 6.944, -14.267], [1.568, 8.238, -14.212], [-0.819, 2.615, -14.018], [-4.672, 7.815, -13.988], [-0.831, 9.093, -13.924], [-1.721, 5.031, -12.924], [-5.592, 3.764, -12.86], [2.342, 6.367, -12.849], [-4.102, 6.002, -12.518], [-0.28, 0.769, -12.408], [-0.293, 7.142, -12.375], [-2.668, 1.455, -12.062], [-2.592, 7.944, -12.092], [-6.414, 6.505, -12.053], [-1.042, 3.158, -11.595], [0.548, 4.975, -11.582], [-1.184, 9.767, -11.373], [-4.853, 8.314, -11.361], [-3.422, 3.935, -11.259], [-3.539, 10.401, -10.922], [-0.011, 1.496, -10.268], [-3.946, 6.179, -10.278], [0.158, 8.826, -9.9], [-0.101, 6.646, -10.029], [2.064, 5.744, -9.141], [-1.904, 9.724, -8.96], [-5.821, 5.779, -8.911], [-2.046, 5.942, -8.874], [-1.795, 1.834, -8.768], [-1.931, 3.9, -7.593], [1.87, 3.889, -7.602], [-5.736, 3.866, -7.527], [2.029, 7.594, -7.483], [-2.023, 7.833, -7.477], [0.012, 7.731, -6.18], [-3.828, 3.867, -6.151], [-3.956, 7.75, -6.156], [0.061, -0.017, -6.138], [-0.015, 3.886, -6.171], [0.0, 9.673, -4.788], [-3.869, 5.804, -4.788], [-3.869, 9.673, -4.788], [0.0, 1.935, -4.788], [0.0, 5.804, -4.788], [1.935, 5.804, -3.42], [-1.935, 1.935, -3.42], [-1.935, 5.804, -3.42], [-1.935, 9.673, -3.42], [-5.804, 5.804, -3.42], [1.935, 7.738, -2.052], [-1.935, 3.869, -2.052], [-1.935, 7.738, -2.052], [-5.804, 3.869, -2.052], [1.935, 3.869, -2.052], [-3.869, 7.738, -0.684], [0.0, 0.0, -0.684], [0.0, 3.869, -0.684], [0.0, 7.738, -0.684], [-3.869, 3.869, -0.684], [-3.869, 9.673, 0.684], [0.0, 1.935, 0.684], [0.0, 5.804, 0.684], [-3.869, 1.935, 0.684], [-3.869, 5.804, 0.684], [-1.935, 5.804, 2.052], [-1.935, 9.673, 2.052], [-5.804, 5.804, 2.052], [1.935, 5.804, 2.052], [-1.935, 1.935, 2.052], [-1.935, 7.738, 3.42], [-5.804, 3.869, 3.42], [1.935, 3.869, 3.42], [1.935, 7.738, 3.42], [-1.935, 3.869, 3.42], [0.0, 3.869, 4.788], [0.0, 7.738, 4.788], [-3.869, 3.869, 4.788], [-3.869, 7.738, 4.788], [0.0, 0.0, 4.788], [-0.024, 5.815, 6.154], [-3.861, 1.922, 6.13], [-3.846, 5.817, 6.173], [-3.871, 9.673, 6.18], [0.009, 1.924, 6.157], [-1.94, 1.873, 7.503], [-5.789, 5.803, 7.523], [1.895, 5.836, 7.525], [-1.896, 9.639, 7.522], [-1.923, 5.864, 7.582], [-1.959, 3.826, 8.81], [1.881, 3.894, 8.863], [-5.73, 3.837, 8.86], [1.915, 7.732, 8.963], [-1.841, 7.799, 9.014], [-0.083, 3.754, 10.19], [-3.921, 7.873, 10.2], [-3.782, 11.496, 10.203], [-3.808, 3.853, 10.255], [0.104, 7.752, 10.578], [-3.88, 5.907, 11.416], [0.048, 1.803, 11.524], [-0.326, 5.584, 11.661], [-3.978, 9.676, 11.748], [-3.851, 2.197, 11.977], [1.605, 6.101, 12.359], [2.175, 8.42, 12.707], [-2.085, 6.66, 12.718], [-5.702, 5.588, 12.787], [-2.129, 9.268, 13.429], [-2.242, 2.967, 13.842], [1.735, 4.202, 13.864], [-0.633, 4.968, 13.935], [-4.654, 3.507, 14.01], [-4.458, 10.052, 14.056], [0.815, 6.812, 14.55], [-6.89, 4.072, 14.643], [-3.074, 5.278, 14.675], [-1.603, 7.307, 14.985], [-5.413, 6.019, 15.098], [-1.501, 0.899, 15.084], [-0.086, 3.027, 15.395], [-0.163, 9.437, 15.457], [-3.92, 8.185, 15.453], [-0.884, 5.453, 16.477], [2.959, 6.715, 16.493], [-4.82, 4.128, 16.544], [-3.351, 6.268, 16.825], [0.519, 7.568, 16.816], [0.53, 1.149, 16.839], [-5.678, 6.855, 17.344], [-1.815, 8.107, 17.315], [-1.821, 1.687, 17.325], [-0.285, 3.539, 17.88], [-4.15, 8.693, 17.907], [-4.176, 2.212, 17.905], [-2.707, 4.355, 18.178], [1.151, 5.656, 18.215], [-2.747, 10.803, 18.21], [-3.482, 6.777, 19.28], [0.339, 8.055, 19.294], [0.366, 1.636, 19.279], [1.793, 3.755, 19.624], [-2.09, 8.887, 19.602], [-2.082, 2.454, 19.575], [-0.542, 4.291, 20.187], [-4.419, 9.468, 20.184], [-4.422, 2.991, 20.165]]}}, {"contact_face": "(10-11)", "contact_strains_percent": [2.5, 1.4], "area_angstrom2": 74.9, "formula": "Al41Ga37Ni30P45", "electron_barrier_eV": 0.95, "hole_barrier_eV": 1.3, "interface_energy_J_per_m2": 1.46, "k_mesh": [4, 4, 1], "largest_force_eV_per_angstrom": 0.041, "relaxation_settled": true, "thickest_mixed_layer_angstrom": 0.2, "contact_atoms": 67, "contact_atoms_over_3.6_angstrom_from_the_semiconductors": 38, "structure_from_the_learned_potential": {"lattice_angstrom": [[3.869, 7.738, 0.0], [-7.738, 3.869, 0.0], [-5.42, -1.593, 35.775]], "species": ["Ni", "Ni", "Ni", "Ni", "Ni", "Ni", "Ga", "Ga", "Ga", "Ga", "Ga", "Ga", "Ga", "Ga", "Ga", "Ni", "Ni", "Ni", "Ni", "Ni", "Ni", "Al", "Ga", "P", "P", "P", "P", "P", "Al", "Al", "Al", "Al", "Al", "P", "P", "P", "P", "P", "Al", "Al", "Al", "Al", "Al", "P", "P", "P", "P", "P", "Al", "Al", "Al", "Al", "Al", "P", "P", "P", "P", "P", "Al", "Al", "Al", "Al", "Al", "P", "P", "P", "P", "P", "Al", "Al", "Al", "Al", "Al", "P", "P", "P", "P", "P", "Al", "Al", "Al", "Al", "Al", "P", "P", "P", "P", "P", "Al", "Al", "Al", "Al", "Al", "P", "P", "P", "P", "P", "Al", "Al", "Al", "Al", "Al", "P", "P", "P", "P", "P", "Ni", "Ni", "Ni", "Ni", "Ni", "Ni", "Ga", "Ga", "Ga", "Ga", "Ga", "Ga", "Ga", "Ga", "Ga", "Ni", "Ni", "Ni", "Ni", "Ni", "Ni", "Ga", "Ga", "Ga", "Ga", "Ga", "Ga", "Ga", "Ga", "Ga", "Ni", "Ni", "Ni", "Ni", "Ni", "Ni", "Ga", "Ga", "Ga", "Ga", "Ga", "Ga", "Ga", "Ga", "Ga"], "cartesian_positions_angstrom": [[2.443, 6.866, -14.771], [-5.261, 4.43, -14.734], [-1.455, 5.661, -14.683], [-0.051, 1.588, -14.668], [-0.079, 7.945, -14.54], [-3.918, 6.757, -14.461], [-4.601, 2.306, -13.459], [-0.909, 3.654, -13.391], [-4.669, 8.964, -13.383], [-7.066, 3.539, -13.365], [1.828, 8.563, -13.222], [-3.277, 4.738, -13.242], [0.505, 5.957, -13.142], [-5.852, 6.354, -13.123], [-2.07, 7.504, -13.069], [-0.174, 1.75, -12.199], [-2.706, 2.715, -11.958], [-0.099, 7.977, -11.808], [-4.087, 7.544, -11.71], [-2.374, 9.666, -11.739], [0.664, 4.06, -11.585], [-4.668, 3.745, -11.053], [-3.677, 11.523, -10.826], [0.026, 5.984, -10.55], [-3.964, 5.86, -10.293], [-3.96, 9.232, -10.193], [0.071, 9.449, -10.195], [0.031, 2.328, -10.138], [-1.905, 5.783, -9.085], [1.813, 5.824, -8.977], [-1.96, 9.563, -8.886], [-1.901, 1.99, -8.814], [-5.778, 5.88, -8.806], [-5.82, 3.839, -7.565], [1.971, 7.73, -7.543], [-1.909, 7.639, -7.546], [-1.951, 3.946, -7.537], [1.909, 3.948, -7.481], [0.02, 7.728, -6.167], [-3.885, 3.875, -6.166], [-3.855, 7.742, -6.164], [0.01, -0.012, -6.152], [-0.026, 3.88, -6.142], [0.0, 9.673, -4.788], [-3.869, 5.804, -4.788], [-3.869, 9.673, -4.788], [0.0, 1.935, -4.788], [0.0, 5.804, -4.788], [1.935, 5.804, -3.42], [-1.935, 1.935, -3.42], [-1.935, 5.804, -3.42], [-1.935, 9.673, -3.42], [-5.804, 5.804, -3.42], [1.935, 7.738, -2.052], [-1.935, 3.869, -2.052], [-1.935, 7.738, -2.052], [-5.804, 3.869, -2.052], [1.935, 3.869, -2.052], [-3.869, 7.738, -0.684], [0.0, 0.0, -0.684], [0.0, 3.869, -0.684], [0.0, 7.738, -0.684], [-3.869, 3.869, -0.684], [-3.869, 9.673, 0.684], [0.0, 1.935, 0.684], [0.0, 5.804, 0.684], [-3.869, 1.935, 0.684], [-3.869, 5.804, 0.684], [-1.935, 5.804, 2.052], [-1.935, 9.673, 2.052], [-5.804, 5.804, 2.052], [1.935, 5.804, 2.052], [-1.935, 1.935, 2.052], [-1.935, 7.738, 3.42], [-5.804, 3.869, 3.42], [1.935, 3.869, 3.42], [1.935, 7.738, 3.42], [-1.935, 3.869, 3.42], [0.0, 3.869, 4.788], [0.0, 7.738, 4.788], [-3.869, 3.869, 4.788], [-3.869, 7.738, 4.788], [0.0, 0.0, 4.788], [-0.031, 5.808, 6.165], [-3.882, 1.933, 6.133], [-3.866, 5.806, 6.172], [-3.85, 9.672, 6.153], [0.023, 1.93, 6.176], [1.932, 5.804, 7.48], [-1.955, 1.922, 7.485], [-1.916, 9.679, 7.539], [-5.775, 5.792, 7.573], [-1.955, 5.816, 7.576], [1.922, 7.728, 8.837], [-1.986, 3.82, 8.879], [1.946, 3.911, 8.891], [-1.935, 7.78, 8.952], [-5.737, 3.84, 8.957], [-0.028, 3.82, 10.172], [3.858, 7.728, 10.191], [0.043, 7.7, 10.292], [-3.89, 7.933, 10.31], [-3.808, 3.814, 10.419], [-4.018, 5.943, 11.544], [-0.438, 5.692, 11.553], [0.208, 1.922, 11.632], [-3.515, 1.777, 11.719], [-4.296, 9.85, 11.729], [1.374, 6.356, 12.634], [-2.306, 5.215, 12.624], [-7.011, 3.797, 12.72], [-1.591, 1.27, 12.798], [-0.196, 3.807, 12.852], [-5.721, 6.106, 12.887], [0.233, 8.381, 13.909], [1.825, 4.456, 14.0], [-2.352, 9.703, 13.997], [-3.493, 6.78, 14.062], [-2.317, 3.302, 14.091], [-4.874, 4.276, 14.151], [-0.614, 5.856, 14.238], [2.861, 6.999, 14.366], [0.269, 1.728, 14.366], [-1.661, 7.793, 15.288], [-5.466, 6.45, 15.483], [-1.742, 1.351, 15.518], [-4.102, 8.818, 15.567], [-0.25, 3.762, 15.578], [-4.155, 2.424, 15.574], [-1.002, 5.899, 16.849], [2.855, 7.208, 16.927], [-4.879, 4.573, 16.854], [-2.258, 3.241, 16.921], [1.635, 4.505, 16.894], [-2.267, 9.656, 16.902], [0.311, 8.273, 16.991], [0.348, 1.86, 17.068], [-3.508, 6.955, 16.989], [-4.243, 2.69, 18.238], [-0.344, 3.985, 18.254], [-4.237, 9.129, 18.249], [0.988, 6.368, 18.367], [-6.77, 3.785, 18.39], [-2.878, 5.074, 18.376], [0.261, 8.558, 19.664], [0.25, 2.104, 19.718], [-3.597, 7.217, 19.649], [-0.978, 5.873, 19.68], [2.873, 7.168, 19.713], [-4.887, 4.54, 19.706], [-2.244, 3.146, 19.759], [1.648, 4.444, 19.751], [-2.266, 9.619, 19.762]]}, "structure_relaxed_in_r2scan": {"lattice_angstrom": [[3.869, 7.738, 0.0], [-7.738, 3.869, 0.0], [-5.431, -1.597, 35.787]], "species": ["Ni", "Ni", "Ni", "Ni", "Ni", "Ni", "Ga", "Ga", "Ga", "Ga", "Ga", "Ga", "Ga", "Ga", "Ga", "Ni", "Ni", "Ni", "Ni", "Ni", "Ni", "Al", "Ga", "P", "P", "P", "P", "P", "Al", "Al", "Al", "Al", "Al", "P", "P", "P", "P", "P", "Al", "Al", "Al", "Al", "Al", "P", "P", "P", "P", "P", "Al", "Al", "Al", "Al", "Al", "P", "P", "P", "P", "P", "Al", "Al", "Al", "Al", "Al", "P", "P", "P", "P", "P", "Al", "Al", "Al", "Al", "Al", "P", "P", "P", "P", "P", "Al", "Al", "Al", "Al", "Al", "P", "P", "P", "P", "P", "Al", "Al", "Al", "Al", "Al", "P", "P", "P", "P", "P", "Al", "Al", "Al", "Al", "Al", "P", "P", "P", "P", "P", "Ni", "Ni", "Ni", "Ni", "Ni", "Ni", "Ga", "Ga", "Ga", "Ga", "Ga", "Ga", "Ga", "Ga", "Ga", "Ni", "Ni", "Ni", "Ni", "Ni", "Ni", "Ga", "Ga", "Ga", "Ga", "Ga", "Ga", "Ga", "Ga", "Ga", "Ni", "Ni", "Ni", "Ni", "Ni", "Ni", "Ga", "Ga", "Ga", "Ga", "Ga", "Ga", "Ga", "Ga", "Ga"], "cartesian_positions_angstrom": [[2.454, 6.858, -14.775], [-5.256, 4.419, -14.748], [-1.443, 5.653, -14.693], [-0.033, 1.581, -14.678], [-0.068, 7.926, -14.555], [-3.911, 6.753, -14.49], [-4.609, 2.291, -13.446], [-0.894, 3.662, -13.392], [-4.64, 8.943, -13.393], [-7.058, 3.533, -13.369], [1.835, 8.561, -13.218], [-3.266, 4.718, -13.286], [0.537, 5.959, -13.133], [-5.822, 6.37, -13.108], [-2.051, 7.483, -13.06], [-0.134, 1.743, -12.224], [-2.714, 2.715, -11.999], [-0.074, 7.966, -11.796], [-4.041, 7.558, -11.691], [-2.382, 9.669, -11.734], [0.615, 4.05, -11.561], [-4.631, 3.761, -11.09], [-3.744, 11.519, -10.846], [0.019, 5.984, -10.54], [-3.989, 5.864, -10.267], [-3.966, 9.25, -10.193], [0.078, 9.475, -10.193], [0.019, 2.31, -10.134], [-1.916, 5.78, -9.082], [1.802, 5.826, -8.964], [-1.954, 9.579, -8.891], [-1.905, 1.983, -8.798], [-5.798, 5.89, -8.787], [-5.821, 3.841, -7.558], [1.962, 7.727, -7.534], [-1.919, 7.65, -7.554], [-1.951, 3.945, -7.531], [1.897, 3.954, -7.47], [0.01, 7.73, -6.17], [-3.886, 3.875, -6.165], [-3.862, 7.744, -6.167], [0.008, -0.011, -6.152], [-0.033, 3.878, -6.137], [0.0, 9.673, -4.788], [-3.869, 5.804, -4.788], [-3.869, 9.673, -4.788], [0.0, 1.935, -4.788], [0.0, 5.804, -4.788], [1.935, 5.804, -3.42], [-1.935, 1.935, -3.42], [-1.935, 5.804, -3.42], [-1.935, 9.673, -3.42], [-5.804, 5.804, -3.42], [1.935, 7.738, -2.052], [-1.935, 3.869, -2.052], [-1.935, 7.738, -2.052], [-5.804, 3.869, -2.052], [1.935, 3.869, -2.052], [-3.869, 7.738, -0.684], [0.0, 0.0, -0.684], [0.0, 3.869, -0.684], [0.0, 7.738, -0.684], [-3.869, 3.869, -0.684], [-3.869, 9.673, 0.684], [0.0, 1.935, 0.684], [0.0, 5.804, 0.684], [-3.869, 1.935, 0.684], [-3.869, 5.804, 0.684], [-1.935, 5.804, 2.052], [-1.935, 9.673, 2.052], [-5.804, 5.804, 2.052], [1.935, 5.804, 2.052], [-1.935, 1.935, 2.052], [-1.935, 7.738, 3.42], [-5.804, 3.869, 3.42], [1.935, 3.869, 3.42], [1.935, 7.738, 3.42], [-1.935, 3.869, 3.42], [0.0, 3.869, 4.788], [0.0, 7.738, 4.788], [-3.869, 3.869, 4.788], [-3.869, 7.738, 4.788], [0.0, 0.0, 4.788], [-0.028, 5.807, 6.163], [-3.881, 1.934, 6.135], [-3.868, 5.805, 6.168], [-3.856, 9.672, 6.151], [0.019, 1.931, 6.173], [1.931, 5.808, 7.487], [-1.953, 1.926, 7.491], [-1.922, 9.68, 7.532], [-5.781, 5.79, 7.568], [-1.955, 5.82, 7.57], [1.922, 7.732, 8.846], [-1.987, 3.831, 8.877], [1.951, 3.906, 8.887], [-1.931, 7.782, 8.942], [-5.751, 3.84, 8.951], [-0.024, 3.829, 10.165], [3.851, 7.71, 10.204], [0.042, 7.703, 10.29], [-3.882, 7.904, 10.302], [-3.822, 3.799, 10.4], [-4.013, 5.917, 11.543], [-0.424, 5.691, 11.551], [0.191, 1.938, 11.621], [-3.565, 1.783, 11.722], [-4.266, 9.819, 11.733], [1.403, 6.394, 12.629], [-2.294, 5.24, 12.654], [-7.025, 3.806, 12.736], [-1.6, 1.26, 12.784], [-0.215, 3.802, 12.882], [-5.733, 6.136, 12.869], [0.234, 8.366, 13.925], [1.826, 4.472, 13.982], [-2.351, 9.691, 13.972], [-3.485, 6.801, 14.061], [-2.328, 3.295, 14.06], [-4.889, 4.288, 14.155], [-0.589, 5.863, 14.242], [2.877, 7.02, 14.378], [0.26, 1.738, 14.356], [-1.672, 7.798, 15.312], [-5.476, 6.46, 15.475], [-1.753, 1.362, 15.529], [-4.114, 8.834, 15.561], [-0.255, 3.757, 15.605], [-4.153, 2.434, 15.57], [-1.008, 5.903, 16.843], [2.84, 7.216, 16.94], [-4.88, 4.571, 16.849], [-2.267, 3.249, 16.917], [1.642, 4.504, 16.892], [-2.264, 9.652, 16.893], [0.294, 8.272, 16.983], [0.348, 1.857, 17.063], [-3.515, 6.969, 16.996], [-4.244, 2.694, 18.244], [-0.34, 3.986, 18.246], [-4.234, 9.123, 18.247], [0.992, 6.354, 18.367], [-6.778, 3.776, 18.388], [-2.884, 5.07, 18.386], [0.258, 8.543, 19.649], [0.254, 2.093, 19.717], [-3.594, 7.213, 19.659], [-0.981, 5.868, 19.678], [2.868, 7.164, 19.718], [-4.894, 4.527, 19.715], [-2.233, 3.142, 19.759], [1.648, 4.439, 19.762], [-2.263, 9.611, 19.755]]}}, {"contact_face": "(01-11)", "contact_strains_percent": [-2.8, -3.8], "area_angstrom2": 89.8, "formula": "Al48Ga55Ni39P54", "electron_barrier_eV": 0.83, "hole_barrier_eV": 1.43, "interface_energy_J_per_m2": 1.21, "rough_electron_barriers_at_the_semiconductors_upper_and_lower_faces_from_the_field_in_its_middle_eV": [0.99, 0.67], "k_mesh": [4, 2, 1], "largest_force_eV_per_angstrom": 0.09, "relaxation_settled": true, "thickest_mixed_layer_angstrom": 0.0, "contact_atoms": 94, "contact_atoms_over_3.6_angstrom_from_the_semiconductors": 66, "structure_from_the_learned_potential": {"lattice_angstrom": [[7.738, 0.0, 0.0], [0.0, 11.608, 0.0], [0.006, -2.146, 37.385]], "species": ["Ga", "Ga", "Ga", "Ga", "Ni", "Ni", "Ni", "Ni", "Ga", "Ga", "Ga", "Ga", "Ni", "Ni", "Ni", "Ga", "Ga", "Ni", "Ga", "Ga", "Ga", "Ga", "Ga", "Ga", "Ni", "Ni", "Ni", "Ni", "Ni", "P", "P", "P", "P", "P", "P", "Al", "Al", "Al", "Al", "Al", "Al", "P", "P", "P", "P", "P", "P", "Al", "Al", "Al", "Al", "Al", "Al", "P", "P", "P", "P", "P", "P", "Al", "Al", "Al", "Al", "Al", "Al", "P", "P", "P", "P", "P", "P", "Al", "Al", "Al", "Al", "Al", "Al", "P", "P", "P", "P", "P", "P", "Al", "Al", "Al", "Al", "Al", "Al", "P", "P", "P", "P", "P", "P", "Al", "Al", "Al", "Al", "Al", "Al", "P", "P", "P", "P", "P", "P", "Al", "Al", "Al", "Al", "Al", "Al", "P", "P", "P", "P", "P", "P", "Al", "Al", "Al", "Al", "Al", "Al", "P", "P", "P", "P", "P", "P", "Ga", "Ni", "Ni", "Ga", "Ga", "Ga", "Ga", "Ga", "Ga", "Ni", "Ni", "Ni", "Ni", "Ga", "Ga", "Ga", "Ga", "Ni", "Ni", "Ni", "Ni", "Ga", "Ga", "Ga", "Ga", "Ga", "Ga", "Ga", "Ga", "Ni", "Ni", "Ni", "Ni", "Ga", "Ga", "Ga", "Ga", "Ni", "Ni", "Ni", "Ni", "Ga", "Ga", "Ga", "Ga", "Ga", "Ga", "Ga", "Ga", "Ni", "Ni", "Ni", "Ni", "Ga", "Ga", "Ga", "Ga", "Ni", "Ni", "Ni", "Ni", "Ga", "Ga", "Ga", "Ga"], "cartesian_positions_angstrom": [[3.867, 7.621, -14.691], [5.798, 1.778, -14.695], [1.936, 1.777, -14.696], [-0.002, 7.63, -14.642], [1.925, 6.124, -14.362], [5.813, 6.123, -14.36], [3.866, 0.26, -14.236], [-0.002, 0.272, -14.23], [3.869, 4.867, -13.83], [0.0, 4.88, -13.82], [1.919, 10.699, -13.637], [5.815, 10.702, -13.634], [5.802, 3.682, -13.311], [1.936, 3.682, -13.31], [3.867, 9.449, -13.047], [3.867, 2.254, -12.985], [-0.002, 2.266, -12.984], [-0.004, 9.42, -12.899], [5.798, 7.967, -12.872], [1.93, 7.968, -12.872], [1.962, 5.562, -11.832], [5.778, 5.559, -11.831], [3.869, 11.563, -11.642], [0.005, 11.578, -11.611], [0.004, 4.043, -11.474], [3.871, 4.012, -11.466], [3.859, 7.539, -11.4], [1.971, 9.866, -11.328], [5.766, 9.865, -11.327], [-0.002, 9.318, -10.498], [3.868, 9.404, -10.313], [3.874, 2.027, -10.366], [0.004, 2.056, -10.366], [-0.001, 5.91, -10.26], [3.87, 5.763, -10.108], [5.809, 1.931, -8.999], [1.938, 1.934, -8.999], [1.877, 9.69, -8.892], [5.86, 9.687, -8.892], [5.861, 5.802, -8.783], [1.877, 5.806, -8.784], [1.926, 0.021, -7.568], [5.813, 0.018, -7.568], [5.813, 3.817, -7.53], [1.927, 3.82, -7.531], [5.814, 7.776, -7.504], [1.926, 7.778, -7.504], [3.869, 0.0, -6.172], [3.87, 3.86, -6.161], [3.87, 7.748, -6.142], [0.0, 0.007, -6.162], [0.001, 3.854, -6.151], [0.001, 7.748, -6.13], [3.869, 1.935, -4.788], [3.869, 5.804, -4.788], [3.869, 9.673, -4.788], [0.0, 1.935, -4.788], [0.0, 5.804, -4.788], [0.0, 9.673, -4.788], [5.804, 9.673, -3.42], [5.804, 1.935, -3.42], [5.804, 5.804, -3.42], [1.935, 9.673, -3.42], [1.935, 1.935, -3.42], [1.935, 5.804, -3.42], [5.804, 11.608, -2.052], [5.804, 3.869, -2.052], [5.804, 7.738, -2.052], [1.935, 11.608, -2.052], [1.935, 3.869, -2.052], [1.935, 7.738, -2.052], [0.0, 7.738, -0.684], [0.0, 0.0, -0.684], [0.0, 3.869, -0.684], [3.869, 7.738, -0.684], [3.869, 0.0, -0.684], [3.869, 3.869, -0.684], [0.0, 9.673, 0.684], [0.0, 1.935, 0.684], [0.0, 5.804, 0.684], [3.869, 9.673, 0.684], [3.869, 1.935, 0.684], [3.869, 5.804, 0.684], [1.935, 5.804, 2.052], [1.935, 9.673, 2.052], [1.935, 1.935, 2.052], [5.804, 5.804, 2.052], [5.804, 9.673, 2.052], [5.804, 1.935, 2.052], [1.935, 7.738, 3.42], [1.935, 11.608, 3.42], [1.935, 3.869, 3.42], [5.804, 7.738, 3.42], [5.804, 11.608, 3.42], [5.804, 3.869, 3.42], [3.869, 3.869, 4.788], [3.869, 7.738, 4.788], [3.869, 0.0, 4.788], [7.738, 3.869, 4.788], [7.738, 7.738, 4.788], [7.738, 0.0, 4.788], [3.861, 5.808, 6.159], [3.864, 9.672, 6.16], [3.859, 1.93, 6.155], [7.746, 5.808, 6.159], [7.742, 9.672, 6.16], [7.749, 1.93, 6.155], [5.804, 1.898, 7.502], [5.804, 5.839, 7.516], [5.804, 9.673, 7.524], [1.934, 5.821, 7.546], [1.935, 1.925, 7.545], [1.934, 9.667, 7.542], [5.804, 3.859, 8.816], [1.934, 3.875, 8.916], [5.803, 7.757, 8.909], [1.935, 11.6, 8.921], [5.804, 11.599, 8.906], [1.933, 7.742, 8.936], [3.929, 3.846, 10.227], [7.68, 3.848, 10.229], [-0.004, 11.563, 10.296], [3.875, 11.562, 10.296], [3.878, 7.777, 10.32], [7.729, 7.777, 10.321], [4.036, 5.792, 11.592], [7.563, 5.794, 11.594], [3.891, 1.928, 11.607], [7.718, 1.93, 11.607], [3.874, 9.678, 11.748], [0.007, 9.679, 11.748], [1.931, 5.165, 12.309], [1.94, 9.604, 12.656], [5.809, 9.604, 12.652], [1.935, 2.27, 12.917], [5.803, 2.211, 12.988], [7.584, 5.619, 14.001], [4.031, 5.617, 13.999], [1.939, 11.368, 14.105], [5.808, 11.332, 14.141], [0.007, 9.862, 14.191], [3.871, 9.861, 14.191], [1.937, 4.139, 14.394], [5.808, 4.079, 14.528], [1.939, 8.56, 14.784], [5.809, 8.543, 14.77], [3.86, 3.001, 14.985], [0.017, 2.999, 14.986], [1.939, 1.7, 15.407], [5.808, 1.669, 15.433], [3.878, 7.462, 15.547], [0.001, 7.461, 15.55], [1.939, 6.001, 15.8], [3.864, 0.148, 15.838], [0.012, 0.149, 15.838], [5.809, 5.98, 15.911], [5.808, 3.596, 16.998], [0.004, 9.425, 16.859], [1.936, 3.64, 16.937], [3.873, 9.424, 16.859], [0.004, 2.11, 17.254], [1.938, 7.934, 17.251], [3.873, 2.11, 17.253], [5.809, 7.944, 17.268], [1.94, 0.889, 17.792], [3.869, 6.724, 17.855], [5.808, 0.87, 17.792], [0.009, 6.727, 17.867], [5.81, 5.499, 18.441], [0.009, 11.272, 18.391], [1.937, 5.499, 18.435], [3.87, 11.272, 18.392], [0.013, 3.995, 18.756], [1.938, 9.779, 18.728], [3.862, 3.99, 18.753], [5.809, 9.784, 18.733], [0.004, 1.62, 19.794], [1.939, 7.457, 19.835], [3.874, 1.617, 19.799], [5.806, 7.46, 19.837], [1.94, 0.106, 20.138], [3.874, 5.963, 20.168], [5.808, 0.107, 20.14], [0.003, 5.965, 20.199], [3.873, 10.483, 20.736], [5.806, 4.734, 20.734], [0.005, 10.49, 20.736], [1.941, 4.737, 20.732], [0.006, 3.507, 21.267], [1.936, 9.278, 21.368], [3.873, 3.501, 21.275], [5.811, 9.28, 21.37], [1.934, 1.998, 21.592], [3.873, 7.808, 21.695], [5.813, 1.999, 21.592], [0.002, 7.814, 21.703]]}, "structure_relaxed_in_r2scan": {"lattice_angstrom": [[7.738, 0.0, 0.0], [0.0, 11.608, 0.0], [0.004, -2.129, 37.38]], "species": ["Ga", "Ga", "Ga", "Ga", "Ni", "Ni", "Ni", "Ni", "Ga", "Ga", "Ga", "Ga", "Ni", "Ni", "Ni", "Ga", "Ga", "Ni", "Ga", "Ga", "Ga", "Ga", "Ga", "Ga", "Ni", "Ni", "Ni", "Ni", "Ni", "P", "P", "P", "P", "P", "P", "Al", "Al", "Al", "Al", "Al", "Al", "P", "P", "P", "P", "P", "P", "Al", "Al", "Al", "Al", "Al", "Al", "P", "P", "P", "P", "P", "P", "Al", "Al", "Al", "Al", "Al", "Al", "P", "P", "P", "P", "P", "P", "Al", "Al", "Al", "Al", "Al", "Al", "P", "P", "P", "P", "P", "P", "Al", "Al", "Al", "Al", "Al", "Al", "P", "P", "P", "P", "P", "P", "Al", "Al", "Al", "Al", "Al", "Al", "P", "P", "P", "P", "P", "P", "Al", "Al", "Al", "Al", "Al", "Al", "P", "P", "P", "P", "P", "P", "Al", "Al", "Al", "Al", "Al", "Al", "P", "P", "P", "P", "P", "P", "Ga", "Ni", "Ni", "Ga", "Ga", "Ga", "Ga", "Ga", "Ga", "Ni", "Ni", "Ni", "Ni", "Ga", "Ga", "Ga", "Ga", "Ni", "Ni", "Ni", "Ni", "Ga", "Ga", "Ga", "Ga", "Ga", "Ga", "Ga", "Ga", "Ni", "Ni", "Ni", "Ni", "Ga", "Ga", "Ga", "Ga", "Ni", "Ni", "Ni", "Ni", "Ga", "Ga", "Ga", "Ga", "Ga", "Ga", "Ga", "Ga", "Ni", "Ni", "Ni", "Ni", "Ga", "Ga", "Ga", "Ga", "Ni", "Ni", "Ni", "Ni", "Ga", "Ga", "Ga", "Ga"], "cartesian_positions_angstrom": [[3.868, 7.618, -14.669], [5.805, 1.778, -14.706], [1.933, 1.775, -14.706], [0.001, 7.623, -14.634], [1.929, 6.135, -14.347], [5.809, 6.136, -14.348], [3.868, 0.266, -14.236], [0.001, 0.29, -14.245], [3.869, 4.865, -13.843], [-0.0, 4.878, -13.836], [1.918, 10.719, -13.63], [5.82, 10.722, -13.628], [5.803, 3.675, -13.333], [1.936, 3.675, -13.335], [3.869, 9.439, -13.036], [3.868, 2.257, -12.987], [0.002, 2.26, -12.972], [-0.001, 9.427, -12.925], [5.833, 7.957, -12.81], [1.905, 7.956, -12.811], [1.962, 5.51, -11.837], [5.777, 5.512, -11.837], [3.867, 11.556, -11.646], [0.002, 11.553, -11.581], [0.0, 4.054, -11.49], [3.871, 4.022, -11.48], [3.869, 7.498, -11.432], [1.968, 9.91, -11.315], [5.771, 9.914, -11.314], [0.0, 9.271, -10.505], [3.87, 9.353, -10.344], [3.869, 2.016, -10.366], [-0.0, 2.052, -10.374], [-0.0, 5.964, -10.274], [3.869, 5.764, -10.089], [5.807, 1.932, -9.009], [1.932, 1.934, -9.009], [1.868, 9.691, -8.912], [5.872, 9.689, -8.911], [5.875, 5.807, -8.775], [1.864, 5.809, -8.775], [1.928, 0.019, -7.576], [5.811, 0.017, -7.575], [5.813, 3.818, -7.53], [1.925, 3.819, -7.53], [5.815, 7.783, -7.506], [1.924, 7.785, -7.507], [3.869, -0.003, -6.182], [3.869, 3.861, -6.165], [3.869, 7.75, -6.147], [0.0, 0.003, -6.174], [0.0, 3.852, -6.154], [0.0, 7.75, -6.134], [3.869, 1.935, -4.788], [3.869, 5.804, -4.788], [3.869, 9.673, -4.788], [0.0, 1.935, -4.788], [0.0, 5.804, -4.788], [0.0, 9.673, -4.788], [5.804, 9.673, -3.42], [5.804, 1.935, -3.42], [5.804, 5.804, -3.42], [1.935, 9.673, -3.42], [1.935, 1.935, -3.42], [1.935, 5.804, -3.42], [5.804, 11.608, -2.052], [5.804, 3.869, -2.052], [5.804, 7.738, -2.052], [1.935, 11.608, -2.052], [1.935, 3.869, -2.052], [1.935, 7.738, -2.052], [0.0, 7.738, -0.684], [0.0, 0.0, -0.684], [0.0, 3.869, -0.684], [3.869, 7.738, -0.684], [3.869, 0.0, -0.684], [3.869, 3.869, -0.684], [0.0, 9.673, 0.684], [0.0, 1.935, 0.684], [0.0, 5.804, 0.684], [3.869, 9.673, 0.684], [3.869, 1.935, 0.684], [3.869, 5.804, 0.684], [1.935, 5.804, 2.052], [1.935, 9.673, 2.052], [1.935, 1.935, 2.052], [5.804, 5.804, 2.052], [5.804, 9.673, 2.052], [5.804, 1.935, 2.052], [1.935, 7.738, 3.42], [1.935, 11.608, 3.42], [1.935, 3.869, 3.42], [5.804, 7.738, 3.42], [5.804, 11.608, 3.42], [5.804, 3.869, 3.42], [3.869, 3.869, 4.788], [3.869, 7.738, 4.788], [3.869, 0.0, 4.788], [7.738, 3.869, 4.788], [7.738, 7.738, 4.788], [7.738, 0.0, 4.788], [3.862, 5.806, 6.161], [3.865, 9.673, 6.159], [3.859, 1.932, 6.157], [7.746, 5.806, 6.161], [7.743, 9.673, 6.159], [7.749, 1.932, 6.157], [5.804, 1.898, 7.51], [5.804, 5.838, 7.523], [5.804, 9.671, 7.529], [1.935, 5.814, 7.553], [1.935, 1.924, 7.554], [1.935, 9.668, 7.548], [5.804, 3.857, 8.831], [1.935, 3.87, 8.93], [5.804, 7.756, 8.914], [1.935, 11.6, 8.926], [5.805, 11.595, 8.909], [1.935, 7.74, 8.935], [3.929, 3.842, 10.25], [7.68, 3.842, 10.25], [-0.007, 11.554, 10.304], [3.878, 11.555, 10.304], [3.875, 7.777, 10.32], [7.734, 7.776, 10.319], [4.048, 5.803, 11.609], [7.558, 5.803, 11.61], [3.897, 1.91, 11.625], [7.713, 1.91, 11.625], [3.871, 9.675, 11.745], [0.005, 9.673, 11.743], [1.934, 5.162, 12.299], [1.937, 9.625, 12.62], [5.807, 9.625, 12.616], [1.936, 2.273, 12.914], [5.805, 2.242, 12.999], [7.587, 5.582, 14.026], [4.028, 5.582, 14.024], [1.939, 11.335, 14.114], [5.807, 11.313, 14.134], [0.005, 9.846, 14.221], [3.871, 9.844, 14.221], [1.937, 4.141, 14.383], [5.807, 4.054, 14.562], [1.938, 8.539, 14.736], [5.808, 8.516, 14.714], [3.858, 3.001, 14.993], [0.017, 3.001, 14.994], [1.938, 1.698, 15.413], [5.806, 1.656, 15.461], [3.879, 7.432, 15.543], [-0.004, 7.434, 15.547], [1.936, 5.996, 15.814], [3.866, 0.166, 15.798], [0.01, 0.166, 15.796], [5.81, 5.971, 15.929], [5.809, 3.604, 16.998], [0.003, 9.432, 16.802], [1.936, 3.645, 16.925], [3.873, 9.431, 16.8], [0.008, 2.114, 17.245], [1.938, 7.925, 17.254], [3.868, 2.119, 17.245], [5.808, 7.941, 17.27], [1.939, 0.886, 17.778], [3.871, 6.729, 17.844], [5.807, 0.873, 17.786], [0.006, 6.733, 17.856], [5.81, 5.508, 18.456], [0.009, 11.266, 18.379], [1.936, 5.505, 18.436], [3.868, 11.267, 18.38], [0.012, 3.999, 18.758], [1.939, 9.792, 18.692], [3.865, 3.995, 18.76], [5.807, 9.8, 18.698], [0.006, 1.622, 19.785], [1.938, 7.472, 19.825], [3.871, 1.623, 19.792], [5.808, 7.477, 19.829], [1.941, 0.12, 20.115], [3.871, 5.979, 20.166], [5.805, 0.123, 20.114], [0.006, 5.978, 20.196], [3.873, 10.494, 20.728], [5.805, 4.755, 20.743], [0.003, 10.5, 20.724], [1.941, 4.753, 20.737], [0.005, 3.518, 21.256], [1.938, 9.295, 21.356], [3.872, 3.516, 21.272], [5.808, 9.298, 21.361], [1.933, 2.01, 21.59], [3.874, 7.819, 21.702], [5.814, 2.012, 21.588], [0.003, 7.829, 21.71]]}}], "notes_on_the_results": {"notes": ["in cells 1, 2, 3 and 4 the two interfaces together are rich in the semiconductor's anions, as the search could choose among a face's endings and add atoms; a real contact with fewer to draw on could have another barrier", "the search could add or remove atoms at the chemical potentials given, as if from a reservoir, and the interface energy includes what that gained; had the two crystals been their only source, with pure elements left over, the same cells would give 1.84 J/m², or less if those elements reacted in turn"]}, "run_times": ["structure search with the learned potential PET-MAD, 4 runs (148 to 196 atoms): 1,051 to 1,402 s each on 16 vCPUs (AMD EPYC).", "r²SCAN relaxation in our DFT code, 4 runs (148 to 196 atoms): 86 to 216 s each on 16 vCPUs (AMD EPYC, Intel Xeon).", "r²SCAN single point in our DFT code (191 atoms): 1,633 s on 16 vCPUs (Intel Xeon).", "r²SCAN single point in our DFT code, 3 runs (148 to 196 atoms): 197 to 498 s each on 16 vCPUs (Intel Xeon)."]}